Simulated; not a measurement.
{"formula": "SeO2", "space_group": "Pmc2_1", "property": "second-order optical susceptibility", "method": {"name": "r²SCAN perturbation theory to third order, for the electrons at low frequency with the ions held, on the structure from r²SCAN+rVV10", "program": "The DFT code, with our own scripts for the figures over directions", "known_error": "In our tests on 17 crystals with gaps over 1.5 eV in r²SCAN, a main entry was typically 15% from the one measured with infrared light and at worst 3 times it, in NaNO₂, and small entries were far rougher."}, "notes": ["The response has local fields but no excitons, and keeps r²SCAN's own gap, which is about 4.2 eV on its k-mesh, though a mesh can miss the band edges.", "d is half of χ⁽²⁾, in Voigt's notation with x, y and z along a, b and c. Symmetry, and Kleinman's at low frequency, gives the entries that aren't listed, and all change sign in the inverted crystal.", "A powder's d is Kurtz and Perry's root mean square over orientations, which ignores phase matching. The largest d is a size, without its sign.", "The remaining notes are on the crystal's structure and ground state.", "The gap in r²SCAN+rVV10 is typically 20 to 30% too narrow, by our tests."], "structure": {"cell": {"a": 5.081, "b": 4.496, "c": 14.602}, "sites": [["Se", "2a", 0, 0.0252, 0], ["Se", "2a", 0, 0.4576, 0.2522], ["Se", "2b", 0.5, 0.1651, 0.6892], ["Se", "2b", 0.5, 0.4123, 0.9418], ["O", "2a", 0, 0.1024, 0.2321], ["O", "2a", 0, 0.3264, 0.474], ["O", "2b", 0.5, 0.0254, 0.5864], ["O", "2b", 0.5, 0.4428, 0.3397], ["O", "4c", 0.249, 0.4409, 0.669], ["O", "4c", 0.2502, 0.1366, 0.9195]], "relaxed_in": "r²SCAN+rVV10", "starting_structure": "a calculated one from the Materials Project"}, "values": {"powder_d_pm_per_V": 5.57, "largest_d_with_pump_and_harmonic_polarised_alike_pm_per_V": 8.7, "light_polarised_for_that_d": "at θ = 44° from z and φ = 0° from x", "d_pm_per_V": {"d33": 6.45, "d31": 6.05, "d32": 1.53}, "refractive_indices_for_light_polarised": {"along a": 2.165, "along b": 1.975, "along c": 1.83}, "miller_ratio_pm_per_V": 0.211}, "measured": ["Measured on SeO2 (P42/mbc): refractive index 1.76 (at 589 nm, in the basal plane).", "Measured on SeO2 (P42/mbc): refractive index 1.76 (at 589 nm)."], "ground_state": {"method": "r²SCAN+rVV10", "program": "dft", "energy_above_hull_meV_per_atom": 0, "magnetic_order": "none"}, "notes_on_the_results": {"notes": ["Miller's ratio is the powder's d over the cube of the mean linear susceptibility. The run bounds its own numerical error at 0.03 pm/V in an entry of d."]}, "run_times": {"this_property": ["r²SCAN DFPT Raman tensors and χ⁽²⁾ with their ground state (24 atoms, 24 k-points, 40-point k-mesh for the density and further k-points of its own for the field's response): 1.9 min on 16 vCPUs (AMD EPYC)."]}}